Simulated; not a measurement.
{"formula": "AgF", "space_group": "Fm-3m", "property": "an insulator's band gap by Slater's half-occupation idea, a semilocal stand-in for GW", "method": {"name": "the DFT-1/2 method, starting from the crystal as relaxed in r²SCAN", "program": "VASP 6.6.1; Quantum ESPRESSO 7.5 for the free atoms' tabulated potentials", "run_in": "PBEsol-1/2", "in_general": "Ferreira, Marques and Teles's method (2008) adds to PBEsol the change in an atom's potential on losing half an electron, cut off to give the widest gap. It is self-consistent, without spin–orbit coupling. Against Tran and Blaha's measured gaps (2017), ours average 0.3 eV too wide for 32 semiconductors (at worst 1.0), and too narrow for five wide-gap oxides (0.5), seven wide-gap halides (1.0), and copper(I) oxide and halides (0.9). Quantum ESPRESSO's atomic code gives that change in the potential, and VASP the levels. Our own scripts trim the change, add it to the PAW data, choose the shells and radii, and find the band edges.", "caveats": ["Its base functional and its rule for d shells were kept here partly because the alternatives overshot measured gaps further, and this crystal may have been among those compared."]}, "notes": ["In plain PBEsol, the valence top's projection on the atoms' orbitals is 71% Ag d and 29% F p. Half an electron was taken from each of Ag 4d and F 2p."], "caution": "Some of these results are doubtful; see the notes after them.", "values": {"band_gap_in_PBEsol-1/2_in_eV": 1.95, "excess_of_the_least_direct_gap_over_the_band_gap_in_PBEsol-1/2_in_eV": 1.16}, "structure": {"cell": {"a": 4.921}, "sites": [["Ag", "4a", 0, 0, 0], ["F", "4b", 0.5, 0.5, 0.5]], "relaxed_in": "r²SCAN", "starting_structure": "a measured one from the Crystallography Open Database"}, "notes_on_the_results": {"notes": ["Band gap in PBEsol-1/2, by VASP, on the structure that r²SCAN gave: 1.95 eV, indirect, from L to Γ. The least direct gap is 3.11 eV, at Γ. The crystal's ground state gave it no gap, and this method can open one in a real semimetal too, since it overshoots most semiconductors' gaps and leaves out spin–orbit coupling. In our tests it gave two of four real semimetals about 0.6 eV.", "The radii were scanned on a coarser k-mesh, where plain PBEsol gives no gap, and its bands overlap by at least 0.67 eV. With Ag 4d's potential cut off at 1.11, 1.30 and 1.52 Å, the gap is 1.79, 1.95 and 1.77 eV, against 0.01 without it, so 1.29 Å was taken, at the peak of a curve through those. With F 2p's potential cut off at 1.06, 1.24 and 1.45 Å, the gap is 1.86, 1.95 and 1.85 eV, against 0.67 without it, so 1.24 Å was taken.", "With the correction, the projection is 77% Ag d and 23% F p at the valence top, and 76% Ag s and 24% F s at the conduction bottom. Only 28% of the bottom projects on the atoms' orbitals, so much of it lies outside their spheres, which those shares don't show.", "Band gap in r²SCAN itself, by our DFT code in the ground state: none, or under 0.05 eV, as the valence and conduction bands touch or nearly do. The valence bands' top is at L, and the conduction bands' bottom at Γ."], "on_the_method": {"caveats": ["The crystal's ground state gave it no gap, and this method can open one in a real semimetal too, since it overshoots most semiconductors' gaps and leaves out spin–orbit coupling. In our tests it gave two of four real semimetals about 0.6 eV."]}}, "run_times": {"this_calculation": ["VASP, PBEsol-1/2 ground state and band-edge search, with the coarser runs that choose the correction (2 atoms, 9×9×9 k-mesh): 65 s on 16 vCPUs (AMD EPYC)."]}}